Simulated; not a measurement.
{"formula": "Ba3SrSn4O12", "space_group": "Pmmm", "property": "orbital make-up of the electronic states", "method": {"name": "r²SCAN, with Löwdin's projections of the states", "program": "our DFT code", "known_error": "In our tests on 61 crystals, our DFT code and VASP agreed within 0.05 eV on a centre and 1 point on a share nine times in ten, but another choice of orbitals often changes a share by 10 to 60% of itself, and typically moves a centre by 0.1 eV, or by 0.3 for an early metal's d and 0.7 for a metal's p."}, "notes": ["Our DFT code projects the states on free atoms' orbitals, made orthogonal by Löwdin's method, and our own script averages over energy, so counts and shares are approximate.", "A shell's centre is the mean energy of the middle 80% of its filled states, over all its element's atoms, and its marks are the means around their 10% and 90% points. Its count includes its share of the bonds, so a formally empty shell has one too.", "What a shell has below the lowest energy that is counted, as in the 2s bands of N, O and F, is left out, so its count can be short.", "Energies are from the valence-band top, and states are counted down to −12 eV, or −17 for Ba 5p and Sn 5s. A shell may have gaps between its marks, so its centre is a mean and needn't be a level. Weight in a distant band can pull a mark far out, and the centre too.", "The shares of the highest filled and the lowest empty state are means over any states that are degenerate with them. Those within 0.3 eV can differ, since a flatter band nearby can outweigh that state.", "The rest of the states lies in shells that aren't named, such as most elements' outer s, or in no orbital, as between the atoms. Most metals' empty p shells aren't projected on, so their neighbours' counts and shares take in part of that weight.", "The empty d shells of Ba and Sr are projected on for the shares, and not for the counts.", "The d shells of Ba and Sr are wide enough to take in part of the neighbours' states, so their weight in the filled states can be too high.", "These states are calculated without spin–orbit coupling, which would split Ba 5p and Sn 5p.", "The remaining notes are on the crystal's structure and ground state.", "The gap of an oxide of Zn, Cd, In or tetravalent Sn in r²SCAN is often half the real one."], "values": {"filled_shells": {"Ba 5p": {"electrons_per_atom": 5.9, "centre_eV": -10.32, "lower_mark_eV": -10.5, "upper_mark_eV": -9.2}, "Sn 5s": {"electrons_per_atom": 0.6, "centre_eV": -6.74, "lower_mark_eV": -9.3, "upper_mark_eV": -4.5}, "Sn 5p": {"electrons_per_atom": 0.9, "centre_eV": -3.92, "lower_mark_eV": -6.7, "upper_mark_eV": -1.8}, "O 2p": {"electrons_per_atom": 5.2, "centre_eV": -1.76, "lower_mark_eV": -5.0, "upper_mark_eV": -0.5}}, "shares_within_0.3_eV_of_the_valence_band_top_percent": {"O 2p": 97, "Ba 5d": 1, "the rest": 1}, "shares_within_0.3_eV_of_the_conduction_band_bottom_percent": {"Sn 5s": 63, "O 2p": 5, "Sn 5p": 1, "the rest": 31}, "shares_of_the_highest_filled_state_percent": {"O 2p": 99, "the rest": 1}, "shares_of_the_lowest_empty_state_percent": {"Sn 5s": 66, "the rest": 34}}, "structure": {"cell": {"a": 4.112, "b": 5.82, "c": 11.631}, "sites": [["Ba", "1a", 0, 0, 0], ["Ba", "2r", 0, 0.5, 0.2518], ["Sr", "1c", 0, 0, 0.5], ["Sn", "1f", 0.5, 0.5, 0], ["Sn", "1h", 0.5, 0.5, 0.5], ["Sn", "2s", 0.5, 0, 0.2521], ["O", "1e", 0, 0.5, 0], ["O", "1g", 0, 0.5, 0.5], ["O", "2q", 0, 0, 0.2552], ["O", "4v", 0.5, 0.2458, 0.378], ["O", "4v", 0.5, 0.2498, 0.1258]], "relaxed_in": "r²SCAN", "starting_structure": "a calculated one from the Materials Project"}, "ground_state": {"method": "r²SCAN", "program": "our DFT code", "energy_above_hull_meV_per_atom": 10, "magnetic_order": "none"}, "notes_on_the_results": {"notes": ["The highest energy at which Ba 5p holds most of the states is −10.07 eV, and the next band begins 1.30 eV above that."]}, "run_times": {"this_property": ["Our DFT code, r²SCAN single point with density of states, 2 runs (20 atoms, 90 k-points, 700-point k-mesh for the density of states): 30 to 33 s each on 16 vCPUs (AMD EPYC).", "Of these, the runs added for the analysis of the shells (methods run: r²SCAN) used 8.8 vCPU-minutes.", "Of these, the runs added for the analysis of the band edges (methods run: r²SCAN) used 8.0 vCPU-minutes.", "A calculation may also rest on runs that weren't added for it."]}}